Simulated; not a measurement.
{"formula": "Mg2Si2As3P", "space_group": "C2", "property": "point defect", "of": {"defect": "P vacancy"}, "method": {"name": "r²SCAN supercell at one k-point, searched from several starting structures in PBEsol, corrected for its size, and set against HSE06's band edges", "program": "VASP 6.6.1, with our DFT code for the band edges and the permittivity, and pydefect 0.10.1 for the correction", "known_error": "Seven anion vacancies' levels were 0.6 eV from measured ones on average; formation energies were 0.5 eV off for Schottky and Frenkel pairs, nearly all in halides, and a like calculation of neutral oxygen vacancies was 0.8 eV off."}, "notes": ["Charges from +3 to −3 were calculated, in a supercell of 48 atoms whose images lie 10.7 Å apart. There, at one mean-value k-point, away from Γ, VASP relaxed 19 defect structures with PBEsol, and then, with r²SCAN, the best at each charge that the defect held. A relaxation stops, often at its first step in the second functional, once it is predicted to gain under 4 meV more in the first or 8 meV in the second, and that gain is counted. One that runs out of steps may have up to 50 meV left. The size correction (after Kumagai and Oba) uses a static permittivity of 10.6 to 10.9 by axis.", "The remaining notes are on the crystal's structure and ground state.", "The gap in r²SCAN is typically 20 to 30% too narrow, by our tests."], "caution": "Some of these results are doubtful; see the notes after them.", "structure": {"cell": {"a": 12.021, "b": 5.885, "c": 5.848, "beta": 118.53}, "sites": [["Mg", "4c", 0.1212, 0, 0.8647], ["Si", "4c", 0.123, 0.4879, 0.3784], ["As", "2a", 0, 0.7034, 0], ["As", "4c", 0.2501, 0.7409, 0.7149], ["P", "2b", 0, 0.2853, 0.5]], "relaxed_in": "r²SCAN", "starting_structure": "a calculated one from the Open Quantum Materials Database"}, "values": {"host_band_gap_eV": 1.84, "stable_charges": [3, 1, 0, -1], "further_charges_may_be_stable": true, "transition_levels": [{"charges": "+3/+1", "above_valence_band_eV": 0.1, "below_conduction_band_eV": 1.74}, {"charges": "+1/0", "above_valence_band_eV": 0.86, "below_conduction_band_eV": 0.98}, {"charges": "0/-1", "above_valence_band_eV": 1.14, "below_conduction_band_eV": 0.69}], "formation_energy_with_fermi_level_at_valence_band_top_eV": {"+3": 1.65, "+2": 1.82, "+1": 1.85, "0": 2.71, "-1": 3.86, "-2": 6.21}, "formation_energy_with_fermi_level_in_mid_gap_eV": 2.71, "growth_for_these_energies": {"favours_the_defect": "most", "chemical_potentials_from_elements_at_0_K_eV": {"P": -0.48}, "in_equilibrium_with": ["elemental Si", "solid MgSiAs₂ from the Materials Project", "solid MgSiP₂ from the Materials Project", "solid Mg₃As₂ from the Materials Project"]}, "opposite_growth": {"chemical_potentials_from_elements_at_0_K_eV": {"P": -0.26}, "in_equilibrium_with": ["solid MgSiAs₂ from the Materials Project", "solid MgSiP₂ from the Materials Project", "solid MgAs₄ from the Materials Project", "solid SiAs₂ from the Materials Project"], "adds_to_formation_energy_eV": 0.23}, "unpaired_electrons": {"+3": 0, "+1": 0, "0": 1, "-1": 0}, "capture_of_a_carrier": {"charge_before": 1, "captures": "electron", "zero_phonon_line_eV": 0.98, "relaxation_energy_eV": 0.26, "mean_phonon_energy_meV": 27, "huang_rhys_factor": 9.6, "classical_barrier_to_nonradiative_capture_eV": 0.5, "emission_peak_if_radiative_eV": 0.72, "emission_width_at_300_K_eV": 0.28}}, "ground_state": {"method": "r²SCAN", "program": "our DFT code", "energy_above_hull_meV_per_atom": 2, "magnetic_order": "none"}, "notes_on_the_results": {"notes": ["Aligned by the mean electrostatic potential, HSE06's valence-band top lies 0.24 eV below r²SCAN's, and its conduction-band bottom 0.07 eV above r²SCAN's, whose gap is 1.52 eV with the supercell's settings. Unless it is said below, a deep level stays put while those edges move, so its depth changes by that edge's shift.", "The level (+3/+1) takes more than one electron at once, but there the charge +2 lies 0.06 eV higher, so near that a negative U isn't shown.", "At a charge of +3, its 2 nearest Si (at first 2.26 Å away) move about 0.6 Å outwards, and its 2 nearest Mg (at first 2.55 Å away) move about 0.4 Å outwards. At a charge of +1, its 2 nearest Si (at first 2.26 Å away) move about 0.05 Å inwards, and its 2 nearest Mg (at first 2.55 Å away) move about 0.05 Å inwards. At a charge of 0, with one unpaired electron and 63% of the atoms' spin on two Si and two As, its 2 nearest Si (at first 2.26 Å away) move about 0.1 Å inwards, and its 2 nearest Mg (at first 2.55 Å away) move about 0.3 Å inwards. At a charge of −1, its 2 nearest Si (at first 2.26 Å away) move about 0.15 Å inwards, and its 2 nearest Mg (at first 2.55 Å away) move about 0.45 Å inwards.", "These energies put the crystal 2 meV per atom above its competing phases of other formulas, which is within the functional's error, so it is taken as level with them, which narrows the chemical potentials' range or fixes them.", "At a charge of +1 the defect can capture an electron from the conduction-band bottom, which frees 0.98 eV. The atoms then move, by 3.8 amu^½ Å in mass-weighted distance, and give 0.26 eV to phonons, so the emission peaks at 0.72 eV. Of that relaxation, 0.04 eV is the correction for the cell's size, mostly for the ions' polarisation beyond it. The motion and its forces are only those within the cell. By the forces that set off that motion, the phonons' mean energy is 27 meV, and so the Huang–Rhys factor is 9.6. That makes the band 0.20 eV wide at half its height in the cold, and 0.28 eV at 300 K. The two states' parabolas cross 0.50 eV up, which is the classical barrier to capture without light. Any error in HSE06's gap passes into these energies. Stiff modes rule the phonons' mean energy, so the Huang–Rhys factor is a lower bound. In our tests in GaN, this method's emission peaks were 0.15 to 0.9 eV too low.", "That near the valence-band top, and at so high a charge, (+3/+1) may not lie in the gap at all, given the error of the correction for the cell's size.", "With the Fermi level at the valence-band top, the formation energy is 9.16 eV at a charge of −3. By these runs that charge is never stable, and in a larger cell the defect may not keep it.", "At a charge of −2, where it isn't stable, the last carriers may be the band's own, which only so small a cell holds near the defect. The level (+3/+1) lies inside r²SCAN's own valence band, and would leave the gap if it moved with that edge to HSE06's."]}, "run_times": {"this_property": ["Our DFT code, r²SCAN single point (8 atoms, 60 k-points): 12 s on 4 vCPUs (Intel Xeon Platinum 8259CL).", "Our DFT code, HSE06 single point with band energies (8 atoms, 60 k-points, bands at 4 k-points): 65 s on 16 vCPUs (AMD EPYC).", "Our DFT code, r²SCAN single point with band energies (8 atoms, 5×5×5 k-mesh, bands at 4 k-points): 11 s on 4 vCPUs (AMD EPYC).", "Our DFT code, r²SCAN DFPT Γ-point phonons, permittivity and Born charges with their ground state (8 atoms, 75 k-points, further k-points of its own for the field's response): 75 s on 4 vCPUs (Intel Xeon 6975P-C).", "pydefect, finite-size charge corrections, 23 runs: 2 to 3 s each on 4 vCPUs (AMD EPYC), summing to 64 s.", "Its runs, timed or not, include those on the perfect crystal, and any on an element, but not those behind its hull of competing phases."]}}